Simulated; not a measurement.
{"formula": "HfCoRhGa", "space_group": "F-43m", "property": "relaxed structure and formation energy", "method": {"name": "r²SCAN", "program": "dft", "known_error": "On magnetic metals in our tests, it missed measured formation enthalpies by 0.08 eV per atom and volumes by 2% on average. Its competing phases and elements may have used any of our builds. Put on one zero, their energies agreed within 0.13 meV per atom in nine of ten, but about one magnetic run in fifty ended in another state."}, "notes": ["A learned potential took the relaxation's first steps, and DFT finished it. No distortion of lower symmetry was looked for, except any that an order of spins or orbitals brings, so the crystal may be unstable against one.", "The values with spin–orbit coupling rest on a further run, with no atom moved and the spins started along c. All the others leave it out.", "The hull is built from a list of measured and predicted phases of these elements, in the same method. Most of those were relaxed by a learned potential and then loosely by DFT, which in a few left the potential's cell as it was.", "In our tests the cohesive energies of 22 transition metals missed by 0.4 eV per atom on average, and a compound carries its elements' errors in proportion.", "The states at the Fermi level are averaged over about 0.1 eV.", "Our list of phases has no other structure of this formula, so none was compared.", "r²SCAN puts the magnetic metals Cr, Fe and Co too low in energy beside many of their compounds, so one that has been made can seem unstable, most of all where that element is among its competing phases. In our tests, the formation energies of CoSb, Co₂P, Zr₂Co, HfCo₂, FeGe, FeSi and Cr₃Si lay about 0.1 to 0.2 eV per atom above measured ones, but those of Pt's alloys with Cr or Fe (CrPt₃, FePt, FePt₃ and Fe₃Pt) lay about as far below.", "r²SCAN can give a metal moments that are too large, or that the real one lacks, and can choose the wrong order."], "structure": {"cell": {"a": 6.16}, "sites": [["Hf", "4a", 0, 0, 0], ["Co", "4c", 0.25, 0.25, 0.25], ["Rh", "4d", 0.75, 0.75, 0.75], ["Ga", "4b", 0.5, 0.5, 0.5]], "relaxed_in": "r²SCAN", "before_relaxation": {"source": "a calculated one from the Open Quantum Materials Database", "space_group": "F-43m", "cell": {"a": 6.184}, "sites": [["Hf", "4a", 0, 0, 0], ["Co", "4c", 0.25, 0.25, 0.25], ["Rh", "4d", 0.75, 0.75, 0.75], ["Ga", "4b", 0.5, 0.5, 0.5]]}}, "values": {"formation_energy_eV_per_atom": -0.704, "energy_above_hull_meV_per_atom": 14, "cohesive_energy_eV_per_atom": 5.55, "band_gap_eV": 0.0, "states_at_fermi_level_per_eV_per_atom": 0.28, "unenhanced_sommerfeld_coefficient_mJ_per_K2_per_mol_of_atoms": 0.66, "density_g_per_cm3": 11.65, "volume_Å3_per_atom": 14.61, "magnetic_order": "antiferromagnetic", "kind_of_order_is_decided_in_this_method": true, "net_moment_μB_per_formula_unit": 0.0, "formation_energy_with_spin_orbit_eV_per_atom": -0.707, "band_gap_with_spin_orbit_eV": 0.0, "states_at_fermi_level_with_spin_orbit_per_eV_per_atom": 0.28, "dimensions_of_bonding": 3, "is_polar": false, "nearest_neighbours_Å": {"Co–Ga": 2.67, "Hf–Co": 2.67, "Rh–Ga": 2.67}, "neighbours": {"Hf": "4 Co at 2.67 Å, 4 Rh at 2.67 Å and 6 Ga at 3.08 Å", "Co": "4 Hf at 2.67 Å, 4 Ga at 2.67 Å and 6 Rh at 3.08 Å", "Rh": "4 Ga at 2.67 Å, 4 Hf at 2.67 Å and 6 Co at 3.08 Å", "Ga": "4 Co at 2.67 Å, 4 Rh at 2.67 Å and 6 Hf at 3.08 Å"}, "lowest_mixture_of_other_formulas": [{"formula": "Co2HfGa", "space_group": "Fm-3m", "share_of_atoms": 0.5, "formation_energy_eV_per_atom": -0.457, "structure_is_from": "the Materials Project"}, {"formula": "Rh2HfGa", "space_group": "I4/mmm", "share_of_atoms": 0.5, "formation_energy_eV_per_atom": -0.979, "structure_is_from": "OQMD"}], "energy_above_that_mixture_meV_per_atom": 14}, "notes_on_the_results": {"notes": ["The formation energy is relative to hcp Hf, ferromagnetic fcc Co (lower in r²SCAN than its usual form), fcc Rh and α-Ga.", "Its electrons could fill whole bands, but these overlap the next by at least 1.33 eV."]}, "run_times": {"relaxation_and_ground_state": ["The learned potential PET-OMat, first guess at the structure, which DFT may not use (4 atoms): 7 s on 4 vCPUs (AMD EPYC).", "r²SCAN single point, 7 runs: from 6 s (4 atoms, 8×8×8 k-mesh, light settings) to 99 s (8 atoms, 720 k-points, spin-polarised) on 4 vCPUs (Intel Xeon), summing to 4.0 min.", "r²SCAN relaxation (4 atoms, 9×9×9 k-mesh, spin-polarised, 5 steps): 19 s on 4 vCPUs (Intel Xeon).", "r²SCAN relaxation (4 atoms, 15×15×15 k-mesh, spin-polarised, 4 steps): 9 s on 16 vCPUs (AMD EPYC).", "r²SCAN single point with band energies (8 atoms, 720 k-points, bands at 186 k-points, spin-polarised): 18 s on 16 vCPUs (AMD EPYC).", "r²SCAN single point with density of states (8 atoms, 245 k-points, 1,960-point k-mesh for the density of states, spin-polarised): 19 s on 16 vCPUs (AMD EPYC).", "r²SCAN+SOC single point with density of states (8 atoms, 245 k-points, 1,960-point k-mesh for the density of states): 35 s on 16 vCPUs (AMD EPYC).", "Together these used 40 vCPU-minutes."]}}